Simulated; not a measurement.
{"formula": "La2SnBi6", "space_group": "C2/m", "property": "Mössbauer parameters", "of": {"nucleus": "119Sn"}, "method": {"name": "r²SCAN+rVV10", "program": "dft", "known_error": "In our tests its isomer shifts missed 27 measured ones by 0.12 mm/s on average, and its splittings were typically a quarter off, and too large for tin(II)."}, "notes": ["The parameters are for atoms at rest. Velocities are for the γ ray of 23.87 keV. The splitting has the sign of eQVzz, for the excited level's tabulated quadrupole moment Q of −132 mb (Stone, IAEA, INDC(NDS)-0833, 2021).", "The isomer shift is against CaSnO₃ or SnO₂, from the density at the nucleus by a straight line that is fitted to the measured shifts of 27 sites. How well it ranks similar crystals hasn't been tested.", "Spin–orbit coupling is left out, which can move the gradients at and beside Sn and Bi. In our tests it moved some heavy elements' by next to nothing, and Bi's in Bi₂Se₃ by over half."], "values": {"sites": {"Sn": {"isomer_shift_mm_per_s": 2.66, "quadrupole_splitting_mm_per_s": -2.09, "Vzz_1e21_V_per_m2": 25.0, "asymmetry": 0.25, "Vzz_axis": "at 86° to its shortest bond (to La)"}}}, "structure": {"cell": {"a": 17.052, "b": 4.568, "c": 8.375, "beta": 118.27}, "sites": [["La", "4i", 0.4406, 0, 0.6751], ["Sn", "2a", 0, 0, 0], ["Bi", "4i", 0.0919, 0, 0.6599], ["Bi", "4i", 0.2147, 0, 0.3251], ["Bi", "4i", 0.338, 0, 0.9632]], "relaxed_in": "r²SCAN+rVV10", "starting_structure": "a calculated one from the Alexandria database"}, "ground_state": {"method": "r²SCAN+rVV10", "program": "dft", "energy_above_hull_meV_per_atom": 81, "magnetic_order": "none"}, "notes_on_the_results": {"notes": ["By Löwdin's projections, Sn's valence shell holds 1.59 s and 2.43 p electrons, of which the p orbital along the axis of Vzz holds 0.63 electrons, and the two across it 0.90 each on average. These counts move charge from anions to cations, so they compare only between sites with like neighbours, and to about 0.03 electron. In our tests such counts followed large changes of a gradient, but not always those of about 10%. In a few test crystals an s electron was worth about +3.6 mm/s of shift, and a p electron −0.4."]}, "run_times": {"this_property": ["r²SCAN+rVV10 single point with electric field gradients, 2 runs (9 atoms): 32 s (768 k-points) and 45 s (1,500 k-points) on 16 vCPUs (AMD EPYC).", "r²SCAN+rVV10 single point (9 atoms, 324 k-points): 22 s on 16 vCPUs (AMD EPYC).", "Together these used 26 vCPU-minutes."]}}